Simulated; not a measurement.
{"material": "amorphous SiO₂/largely crystalline HfO₂ with an oxide layer of 75% Rb and 25% Mg", "family": "dipole layers between amorphous silica and largely crystalline hafnia", "design": {"dopant": "Rb", "codopant": "Mg", "share": 25}, "added_cations_1e14_per_cm2": {"Mg": 1.81, "Rb": 5.44}, "method": "Learned potentials made this structure. NEP89 quenched the two films, and PET-MAD relaxed them, and then, with every mass set to 25 u, melted the middle of the stack at 5000 K, held it at 3200 K for 4.5 ps, cooled it to 1400 K in 9 ps and then to 100 K, and relaxed it. r²SCAN at 500 eV (PAW, Γ point, dipole correction) then relaxed it for up to 12 steps, towards 0.12 eV/Å. Atoms tagged 0 stayed where the potentials put them, and those tagged 2 moved as one body. The undoped stacks' and crystalline oxides' values were calculated beforehand in the DFT code, with the same PAW files. A threshold shift is the vacuum step of a blank, which is the same stack with a layer of HfO₂, less this stack's.", "check_against_measurements": "This method missed its check: for six elements, differences between mean shifts were 0.32 V off, where 0.25 was allowed and predicting no change gives 0.44. That supports a large change's direction, and not its size. The other quantities are unchecked. No measured shift was compared for Rb.", "limits": "There is no silicon channel, gate metal or fixed charge, and the layer was put at the interface by hand. The potentials have no explicit long-range electrostatics. PET-MAD's energies favour large dipoles more than r²SCAN's do, so it probably exaggerates differences between layers. The slab's free faces can set its gap. The melt's height is fixed by an assumed volume for each oxide, which the added thickness mostly repeats.", "note": "This is one small glass. Its step scatters from glass to glass by 0.6 to 1.2 V, depending on the layer, so only the mean of many is a prediction. A state's shares are as the DFT code divides it among the atoms, and another division would give other shares.", "zero_of_the_shifts": "The blank only adds HfO₂ to HfO₂, which should shift nothing, yet its vacuum step lies 0.26 ± 0.05 V from that of the stack with no layer, for an unknown cause. So the zero of these shifts is unsure by about that much, and those from the blank were mostly more negative than the measured ones.", "threshold_shift_of_all_cells_V": {"mean": -1.719, "standard_error": 0.12, "cells": 122, "mean_from_the_stack_with_no_layer": -1.463}, "r2SCAN": {"vacuum_step_hafnia_less_silica_eV": -1.532, "slab_gap_eV": 3.979, "highest_filled_state_shares": {"O": 0.94, "Si": 0.04, "Hf": 0.0, "Mg": 0.0, "Rb": 0.01}, "lowest_empty_state_shares": {"O": 0.44, "Si": 0.01, "Hf": 0.45, "Mg": 0.06, "Rb": 0.05}, "threshold_shift_V": 0.43, "largest_force_left_eV_per_angstrom": 0.076, "dopants": {"Mg": {"effective_coordination_number": 3.6, "oxygen_bond_angstrom": 1.988, "share_of_its_oxygens_on_Si": 0.75, "share_of_its_oxygens_on_Hf": 0.38}, "Rb": {"effective_coordination_number": 4.87, "oxygen_bond_angstrom": 2.896, "share_of_its_oxygens_on_Si": 0.83, "share_of_its_oxygens_on_Hf": 0.29}}, "Si_O_Si_bridges": 42, "oxygens_on_one_Si": 12, "O_O_bonds": 0}, "structure_from_the_learned_potentials": {"cell_angstrom": [10.5, 10.5, 29.0], "elements": "O Si O Si O O Si Si O Si O Si O O O O Si O O O O Si Si O O O Si O O O O O Si O O O O Si O O O O Si O O Si Si Si O O O Si O O Si O O O O O O Si Si O O O O O Si Si Si Si O O O O O Hf O Hf O Hf O O O O Hf O O O Hf O O O Hf Hf O O O O O Hf O O O Hf O O O O O Hf Hf Hf Hf Hf Hf O O Hf O O O O Hf Hf O Hf O O Hf O Hf O O O O Hf Hf Hf O O O O O O Mg O Rb Rb O Rb Rb Rb Mg O Rb", "tags": "1100011110000011101010000110011010101000100101000000110010011111111111001212111211112212122112111112212212221221121221222122121222221111221212111111111111111", "positions_angstrom": [[9.089, 9.086, 16.43], [6.836, 2.608, 11.174], [5.775, 4.204, 5.535], [0.482, 7.724, 6.179], [7.397, 4.171, 7.545], [9.983, 3.407, 10.798], [5.503, 0.093, 10.775], [10.377, 9.052, 15.373], [6.508, 3.824, 12.177], [7.151, 4.893, 6.098], [1.87, 5.605, 8.414], [2.647, 4.184, 8.424], [4.549, 8.046, 6.436], [10.038, 4.964, 7.41], [7.118, 2.882, 9.616], [5.88, 5.919, 10.965], [5.81, 7.04, 9.863], [0.224, 9.252, 5.634], [7.34, 7.743, 9.849], [6.677, 8.81, 7.549], [5.558, 1.665, 11.18], [1.114, 0.074, 6.087], [10.056, 5.0, 5.779], [2.691, 8.866, 8.34], [0.391, 0.531, 7.455], [1.469, 4.693, 11.749], [2.759, 3.692, 11.504], [0.072, 7.45, 7.754], [1.223, 1.496, 5.306], [10.292, 5.892, 9.956], [2.054, 0.159, 13.77], [8.544, 4.627, 5.274], [3.395, 9.133, 9.79], [0.797, 4.043, 5.298], [2.73, 2.253, 12.137], [3.434, 2.932, 5.59], [6.879, 10.197, 9.92], [5.918, 7.465, 7.068], [4.088, 4.281, 7.689], [10.306, 6.548, 5.296], [10.055, 0.047, 14.688], [8.363, 1.619, 7.64], [0.286, 5.98, 8.435], [8.144, 1.848, 11.774], [2.669, 10.062, 6.14], [5.465, 5.108, 12.32], [9.507, 0.617, 8.262], [7.537, 9.067, 8.895], [5.611, 6.534, 8.36], [2.092, 7.518, 6.127], [8.942, 9.605, 8.367], [4.738, 3.371, 6.493], [0.049, 1.224, 12.366], [9.827, 1.016, 9.818], [7.131, 2.637, 8.03], [1.788, 3.089, 7.552], [9.586, 5.59, 12.45], [5.706, 2.26, 7.263], [6.842, 6.506, 6.131], [5.725, 5.93, 13.632], [4.28, 0.01, 9.68], [9.664, 1.883, 11.184], [0.666, 0.928, 13.861], [4.549, 8.002, 10.124], [3.945, 4.575, 12.203], [2.928, 3.637, 9.892], [0.254, 5.096, 18.236], [2.357, 9.313, 10.969], [0.545, 3.055, 16.198], [10.399, 4.905, 11.305], [1.808, 2.898, 5.914], [3.081, 8.616, 6.774], [7.485, 0.322, 17.941], [2.027, 8.923, 23.722], [9.176, 2.6, 19.469], [5.527, 8.921, 23.717], [5.57, 0.15, 19.869], [0.27, 6.464, 19.677], [8.951, 0.157, 20.099], [3.778, 2.524, 23.284], [2.092, 5.377, 20.052], [3.789, 1.482, 19.566], [9.223, 7.776, 19.574], [3.832, 5.389, 18.094], [3.78, 3.993, 21.893], [7.28, 3.992, 21.902], [5.505, 4.103, 18.536], [2.036, 6.48, 23.666], [7.197, 5.452, 18.049], [0.277, 3.996, 21.905], [7.277, 2.519, 23.288], [0.245, 10.302, 18.287], [2.1, 0.092, 20.01], [9.027, 6.479, 23.673], [2.112, 9.412, 18.046], [8.919, 9.405, 18.462], [0.864, 2.308, 17.634], [7.2, 8.276, 18.178], [1.753, 7.814, 19.283], [2.031, 3.672, 23.713], [7.282, 1.267, 21.702], [5.429, 9.366, 18.112], [3.786, 6.521, 21.707], [0.27, 1.27, 21.707], [3.792, 8.16, 17.869], [5.53, 5.11, 22.19], [0.275, 9.242, 21.908], [7.28, 6.52, 21.711], [3.912, 2.893, 17.995], [3.776, 9.241, 21.901], [9.026, 3.671, 23.721], [0.394, 1.4, 19.545], [2.188, 4.071, 18.284], [3.779, 7.772, 23.294], [8.831, 4.161, 18.234], [0.277, 7.775, 23.301], [9.028, 5.112, 22.197], [1.779, 4.121, 16.245], [5.529, 1.228, 23.654], [7.278, 7.772, 23.298], [3.776, 1.266, 21.702], [5.528, 2.673, 19.957], [7.28, 9.239, 21.903], [5.529, 6.477, 23.667], [3.717, 6.825, 19.505], [0.276, 2.524, 23.292], [7.115, 2.957, 17.999], [5.528, 10.355, 22.184], [0.28, 6.522, 21.716], [9.026, 8.923, 23.726], [2.026, 10.359, 22.19], [5.525, 3.669, 23.714], [7.198, 6.81, 19.582], [5.416, 7.876, 19.788], [3.688, 0.21, 17.965], [8.925, 5.322, 20.054], [2.026, 1.232, 23.658], [9.026, 10.359, 22.191], [7.275, 1.543, 19.552], [2.031, 5.112, 22.191], [2.042, 2.656, 19.801], [9.024, 1.228, 23.664], [5.754, 9.683, 16.172], [5.541, 5.395, 20.076], [9.533, 3.625, 16.378], [0.726, 2.305, 14.766], [7.538, 10.207, 16.061], [10.197, 7.95, 14.271], [10.438, 8.508, 11.383], [8.031, 4.539, 14.367], [1.276, 8.966, 16.257], [3.748, 2.21, 14.931], [4.07, 8.476, 14.372], [1.428, 5.959, 14.215], [3.023, 0.326, 12.067], [5.034, 9.926, 12.154], [7.632, 7.746, 12.938]]}, "structure_after_r2SCAN": {"cell_angstrom": [10.5, 10.5, 29.0], "elements": "O Si O Si O O Si Si O Si O Si O O O O Si O O O O Si Si O O O Si O O O O O Si O O O O Si O O O O Si O O Si Si Si O O O Si O O Si O O O O O O Si Si O O O O O Si Si Si Si O O O O O Hf O Hf O Hf O O O O Hf O O O Hf O O O Hf Hf O O O O O Hf O O O Hf O O O O O Hf Hf Hf Hf Hf Hf O O Hf O O O O Hf Hf O Hf O O Hf O Hf O O O O Hf Hf Hf O O O O O O Mg O Rb Rb O Rb Rb Rb Mg O Rb", "tags": "1100011110000011101010000110011010101000100101000000110010011111111111001212111211112212122112111112212212221221121221222122121222221111221212111111111111111", "positions_angstrom": [[9.539, 8.916, 16.278], [6.845, 2.595, 11.152], [5.775, 4.204, 5.535], [0.482, 7.724, 6.179], [7.397, 4.171, 7.545], [9.993, 3.399, 10.768], [5.507, 0.099, 10.728], [10.769, 9.132, 15.19], [6.503, 3.812, 12.138], [7.151, 4.893, 6.098], [1.87, 5.605, 8.414], [2.647, 4.184, 8.424], [4.549, 8.046, 6.436], [10.038, 4.964, 7.41], [7.158, 2.889, 9.612], [5.87, 5.94, 10.98], [5.815, 7.048, 9.864], [0.224, 9.252, 5.634], [7.344, 7.746, 9.846], [6.677, 8.81, 7.549], [5.562, 1.667, 11.137], [1.114, 0.074, 6.087], [10.056, 5.0, 5.779], [2.691, 8.866, 8.34], [0.391, 0.531, 7.455], [1.478, 4.694, 11.718], [2.775, 3.702, 11.495], [0.072, 7.45, 7.754], [1.223, 1.496, 5.306], [10.284, 5.888, 9.959], [2.107, 0.183, 13.754], [8.544, 4.627, 5.274], [3.417, 9.149, 9.764], [0.797, 4.043, 5.298], [2.738, 2.253, 12.111], [3.434, 2.932, 5.59], [6.9, 10.212, 9.908], [5.918, 7.465, 7.068], [4.088, 4.281, 7.689], [10.306, 6.548, 5.296], [10.192, 0.211, 14.785], [8.363, 1.619, 7.64], [0.286, 5.98, 8.435], [8.152, 1.849, 11.785], [2.669, 10.062, 6.14], [5.484, 5.104, 12.324], [9.507, 0.617, 8.262], [7.537, 9.067, 8.895], [5.611, 6.534, 8.36], [2.092, 7.518, 6.127], [8.942, 9.605, 8.367], [4.738, 3.371, 6.493], [0.056, 1.218, 12.342], [9.827, 1.001, 9.82], [7.131, 2.637, 8.03], [1.788, 3.089, 7.552], [9.582, 5.495, 12.488], [5.706, 2.26, 7.263], [6.842, 6.506, 6.131], [5.805, 5.866, 13.66], [4.325, 0.003, 9.598], [9.667, 1.886, 11.168], [0.769, 1.029, 13.802], [4.548, 8.004, 10.115], [3.954, 4.587, 12.215], [2.958, 3.646, 9.887], [0.687, 5.198, 18.017], [2.377, 9.368, 10.93], [0.887, 3.222, 15.992], [10.403, 4.893, 11.3], [1.808, 2.898, 5.914], [3.081, 8.616, 6.774], [8.019, 0.429, 17.659], [2.46, 9.008, 23.476], [9.592, 2.692, 19.247], [5.96, 9.005, 23.472], [6.016, 0.234, 19.575], [0.704, 6.563, 19.443], [9.39, 0.244, 19.865], [4.211, 2.608, 23.038], [2.524, 5.46, 19.815], [4.22, 1.558, 19.301], [9.65, 7.856, 19.383], [4.252, 5.474, 17.855], [4.213, 4.077, 21.647], [7.712, 4.076, 21.656], [5.926, 4.186, 18.298], [2.469, 6.564, 23.42], [7.616, 5.551, 17.826], [0.71, 4.08, 21.659], [7.71, 2.603, 23.042], [0.677, 10.393, 18.036], [2.54, 0.17, 19.752], [9.46, 6.564, 23.427], [2.54, 9.49, 17.815], [9.363, 9.463, 18.244], [1.202, 2.433, 17.403], [7.627, 8.388, 18.003], [2.19, 7.9, 19.049], [2.464, 3.756, 23.468], [7.714, 1.351, 21.456], [5.871, 9.45, 17.817], [4.218, 6.606, 21.462], [0.703, 1.354, 21.461], [4.227, 8.244, 17.595], [5.963, 5.195, 21.944], [0.708, 9.326, 21.662], [7.713, 6.604, 21.465], [4.328, 2.973, 17.75], [4.209, 9.326, 21.655], [9.458, 3.755, 23.476], [0.8, 1.486, 19.297], [2.608, 4.16, 18.053], [4.212, 7.857, 23.049], [9.247, 4.271, 18.033], [0.71, 7.859, 23.056], [9.46, 5.196, 21.952], [2.177, 4.214, 16.017], [5.962, 1.312, 23.408], [7.71, 7.856, 23.052], [4.209, 1.351, 21.456], [5.955, 2.753, 19.705], [7.712, 9.323, 21.658], [5.962, 6.562, 23.422], [4.143, 6.911, 19.254], [0.709, 2.608, 23.046], [7.543, 3.049, 17.75], [5.961, 10.44, 21.939], [0.712, 6.606, 21.47], [9.458, 9.007, 23.48], [2.459, 10.443, 21.945], [5.958, 3.754, 23.469], [7.616, 6.9, 19.356], [5.824, 7.958, 19.542], [4.109, 0.296, 17.679], [9.36, 5.409, 19.824], [2.458, 1.316, 23.413], [9.459, 10.443, 21.946], [7.719, 1.616, 19.282], [2.463, 5.196, 21.946], [2.463, 2.728, 19.542], [9.456, 1.313, 23.419], [6.318, 9.742, 15.907], [5.963, 5.477, 19.838], [9.909, 3.857, 16.156], [0.934, 2.461, 14.566], [8.144, 10.292, 15.774], [10.602, 8.239, 13.913], [10.432, 8.63, 11.104], [8.059, 4.212, 14.316], [1.684, 9.006, 16.038], [4.036, 2.134, 14.814], [4.372, 8.414, 14.363], [1.639, 6.079, 14.062], [3.05, 0.32, 12.054], [5.006, 9.941, 12.095], [7.896, 7.579, 13.077]]}, "run_times": ["melt and quench of 2 cells with the learned potential PET-MAD, 64 runs (157 atoms): 2,213 to 6,063 s each on 4 vCPUs (AMD EPYC, Intel Xeon).", "r²SCAN relaxation, 122 runs (157 atoms): 121 to 1,077 s each on 16 vCPUs (AMD EPYC, Intel Xeon).", "HSE06 single point, 4 runs (157 atoms): 434 to 821 s each on 16 vCPUs (AMD EPYC, Intel Xeon)."]}